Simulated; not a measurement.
{"formula": "Ni2Si", "space_group": "Pnma", "property": "electron–phonon coupling and superconductivity", "method": {"name": "Harmonic phonons and their coupling to the electrons by linear response in r²SCAN, without spin–orbit coupling, and then the isotropic Eliashberg equations, with an assumed μ* of 0.13, the conventional value (arXiv:cond-mat/9604124), which we take at the phonons' root mean square energy", "program": "dft", "known_error": "In our tests on 39 superconductors it gave 0.3 to 5.5 times the measured transition temperature, and typically 1.3 times, on 20 its λ was typically 1.5 times the value inferred from experiment, and a few metals that hardly superconduct, or don't, got transitions of up to 12 K."}, "notes": ["The mesh of phonons stands for a supercell 11 Å wide. The electrons' smearing of 0.4 eV, with which the phonons were calculated, can hide a weak charge-density wave.", "A transition temperature of zero means that none was found down to 0.1 K."], "caution": "Some of these results are doubtful; see the notes after them.", "structure": {"cell": {"a": 4.935, "b": 3.698, "c": 7.006}, "sites": [["Ni", "4c", 0.042, 0.25, 0.2058], ["Ni", "4c", 0.1707, 0.25, 0.56], ["Si", "4c", 0.2102, 0.25, 0.8857]], "relaxed_in": "r²SCAN", "starting_structure": "a measured one from the Crystallography Open Database"}, "values": {"electron_phonon_coupling_lambda": 0.32, "lambda_by_the_element_that_moves": {"Ni": 0.25, "Si": 0.07}, "three_lowest_branches_share_of_lambda_percent": 31, "most_strongly_coupled_share_of_the_zone_that_gives_half_of_lambda_percent": 40, "superconducting_temperature_K": 0.0, "superconducting_temperature_at_other_mu_star_K": {"0.10": 0.16, "0.16": 0}, "superconducting_temperature_anisotropic_K": 0.0, "sommerfeld_coefficient_with_phonon_enhancement_mJ_per_K2_per_mol_of_formula_units": 4.9, "states_of_both_spins_at_fermi_level_per_eV_per_atom": 0.53, "plasma_energy_eV": 4.4, "root_mean_square_fermi_speed_1e6_m_per_s": 0.39, "coupling_weighted_logarithmic_mean_phonon_energy_meV": 18, "coupling_weighted_root_mean_square_phonon_energy_meV": 24, "lambda_times_mean_square_phonon_energy_meV2": 180, "phonon_energy_below_which_half_of_lambda_lies_meV": 19, "highest_phonon_energy_meV": 52}, "measured": ["Measured: plasma energy 2.4 eV (optical)."], "ground_state": {"method": "r²SCAN", "program": "dft", "energy_above_hull_meV_per_atom": 0, "magnetic_order": "none"}, "notes_on_the_results": {"notes": ["With an eighth of the points on the mesh for the Fermi surface, λ comes out within 1%. The full mesh's density of states is within 3% of the converged one. The phonons' own mesh wasn't refined. The phonons were calculated directly at only some of the wavevectors that would double the primitive cell, so an instability there could be missed. They are only interpolated at q = (0, 0, 0.5), q = (0, 0.5, 0), q = (0, 0.5, 0.5), q = (0.5, 0, 0.5), q = (0.5, 0.5, 0) and q = (0.5, 0.5, 0.5) in the reciprocal axes of the cell that is given.", "The Fermi level lies on a narrow peak, where the density of states is 30% above its mean over about 0.2 eV either way. The smeared phonons don't feel that peak, and scattering would wash it out, so λ may be too high."]}, "run_times": {"this_property": ["r²SCAN single point, 2 runs (12 atoms): 7 s (72 k-points) and 29 s (700 k-points) on 4 vCPUs (AMD EPYC).", "r²SCAN relaxation (12 atoms, 288 k-points, 2 steps): 9 s on 16 vCPUs (AMD EPYC).", "r²SCAN DFPT electron–phonon coupling with its ground state, Boltzmann resistivity and Eliashberg equations (12 atoms, 324 k-points, 12-point q-mesh, 6,144-point fine k- and q-mesh): 89 min on 60 vCPUs (AMD EPYC).", "Together these used 89 vCPU-hours."]}}